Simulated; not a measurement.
{"formula": "Mg2ScNbN4", "space_group": "P2/m", "property": "Seebeck coefficient against doping and temperature", "of": {"carriers": "electrons"}, "method": {"name": "Boltzmann equation at a constant relaxation time, on HSE06's bands with spin–orbit coupling, as our own script fitted them to its levels and r²SCAN's", "program": "The DFT code and BoltzTraP2 26.3.1", "known_error": "In our tests on 16 doped crystals with gaps under 1 eV in r²SCAN, it missed 66 measured coefficients by 20 μV/K in the median, and nine in ten by under 70."}, "notes": ["BoltzTraP2 interpolated the bands from 400 k-points that symmetry leaves distinct, and misses further points near the edges by about 3 meV.", "Each mass is that of one parabolic band with as many electrons and the same conductivity or Seebeck coefficient.", "The values without an axis are for grains of all orientations side by side. In so low a symmetry the axes are the conductivity's principal ones, which are found anew at each doping and temperature.", "While one sign of carrier conducts, the coefficient depends on how the relaxation time changes with energy, and not on its length. The second set of values has scattering in proportion to the density of states, which in doped crystals missed measurements by more, nearly always falling short, and sometimes had the wrong sign.", "Doping only moves the Fermi level in the static crystal's bands, which is crude at 10²¹ per cm³. Phonon drag and polarons are left out, and whether the crystal can be so doped or so heated isn't calculated."], "caution": "Some of these results are doubtful; see the notes after them.", "structure": {"cell": {"a": 5.357, "b": 3.126, "c": 5.408, "beta": 109.3}, "sites": [["Mg", "1a", 0, 0, 0], ["Mg", "1f", 0, 0.5, 0.5], ["Sc", "1e", 0.5, 0.5, 0], ["Nb", "1g", 0.5, 0, 0.5], ["N", "2m", 0.2645, 0, 0.7416], ["N", "2n", 0.2653, 0.5, 0.265]], "relaxed_in": "r²SCAN", "starting_structure": "a calculated one from the Alexandria database"}, "values": {"net_doping_per_cm3": [1e+18, 1e+19, 1e+20, 1e+21], "seebeck_coefficient_microvolt_per_K": {"300 K": [-385, -198, -66, null], "600 K": [-484, -290, -125, null], "900 K": [-540, -351, -174, null]}, "seebeck_coefficient_with_scattering_by_density_of_states_microvolt_per_K": {"300 K": [-329, -148, -33, null], "600 K": [-421, -229, -71, null], "900 K": [-474, -280, -106, null]}, "seebeck_coefficient_by_axis_microvolt_per_K": {"best conducting": {"300 K": [-387, -200, -68, null], "600 K": [-488, -294, -129, null], "900 K": [-548, -357, -180, null]}, "second": {"300 K": [-385, -198, -66, null], "600 K": [-483, -289, -124, null], "900 K": [-540, -350, -172, null]}, "third": {"300 K": [-375, -187, -54, null], "600 K": [-464, -269, -101, null], "900 K": [-491, -321, -142, null]}}, "conductivity_over_relaxation_time_1e18_per_ohm_m_s": {"300 K": [0.077, 0.76, 6.8, null], "600 K": [0.072, 0.71, 6.6, null], "900 K": [0.068, 0.67, 6.3, null]}, "conductivity_over_relaxation_time_by_axis_1e18_per_ohm_m_s": {"best conducting": {"300 K": [0.12, 1.1, 11, null], "600 K": [0.11, 1.1, 10, null], "900 K": [0.11, 1.1, 10, null]}, "second": {"300 K": [0.092, 0.9, 8.1, null], "600 K": [0.086, 0.85, 7.8, null], "900 K": [0.08, 0.79, 7.4, null]}, "third": {"300 K": [0.023, 0.22, 1.7, null], "600 K": [0.019, 0.19, 1.5, null], "900 K": [0.017, 0.16, 1.3, null]}}, "undoped_seebeck_coefficient_microvolt_per_K": {"600 K": -291, "900 K": -207}, "undoped_seebeck_coefficient_with_scattering_by_density_of_states_microvolt_per_K": {"600 K": -751, "900 K": -556}, "undoped_seebeck_coefficient_by_axis_microvolt_per_K": {"best conducting": {"600 K": -382, "900 K": -324}, "second": {"600 K": -458, "900 K": -310}, "third": {"600 K": 332, "900 K": 362}}, "undoped_conductivity_over_relaxation_time_1e18_per_ohm_m_s": {"600 K": 0.00013, "900 K": 0.0089}, "undoped_conductivity_over_relaxation_time_by_axis_1e18_per_ohm_m_s": {"best conducting": {"600 K": 0.00019, "900 K": 0.013}, "second": {"600 K": 0.00013, "900 K": 0.0095}, "third": {"600 K": 6.3e-05, "900 K": 0.0043}}, "undoped_carriers_of_each_sign_per_cm3": {"600 K": 1200000000000000.0, "900 K": 8.9e+16}, "fermi_level_above_the_conduction_band_bottom_eV": {"300 K": [-0.05, 0.02, 0.16, null], "600 K": [-0.16, -0.03, 0.15, null], "900 K": [-0.29, -0.11, 0.11, null]}, "conductivity_mass_in_electron_masses": {"300 K": [0.37, 0.37, 0.41, null], "600 K": [0.39, 0.4, 0.43, null], "900 K": [0.42, 0.42, 0.45, null]}, "seebeck_mass_in_electron_masses": {"300 K": [0.43, 0.44, 0.49, null], "600 K": [0.46, 0.47, 0.51, null], "900 K": [0.51, 0.51, 0.55, null]}, "highest_power_factor_over_relaxation_time_1e10_W_per_m_K2_s": {"300 K": 3.3, "600 K": 11, "900 K": 23}, "doping_at_that_power_factor_per_cm3": {"300 K": 3e+19, "600 K": 5e+20, "900 K": 6e+20}, "seebeck_coefficient_at_that_power_factor_microvolt_per_K": {"300 K": -125, "600 K": -63, "900 K": -88}, "with_a_coefficient_of_at_least_100_microvolt_per_K": {"highest_power_factor_over_relaxation_time_1e10_W_per_m_K2_s": {"600 K": 10, "900 K": 22}, "doping_at_that_power_factor_per_cm3": {"600 K": 2e+20, "900 K": 4e+20}, "seebeck_coefficient_at_that_power_factor_microvolt_per_K": {"600 K": -100, "900 K": -101}}, "gap_of_these_bands_eV": 1.08}, "ground_state": {"method": "r²SCAN", "program": "dft", "energy_above_hull_meV_per_atom": 33, "magnetic_order": "none"}, "notes_on_the_results": {"notes": ["The bands are r²SCAN's, corrected by a fit to HSE06's own levels at 69 k-points. Near the edges the fit misses a point that is left out of it by about 3 meV, on average.", "The bands have a gap of 1.08 eV, against a gap of 0.53 eV in r²SCAN with spin–orbit coupling.", "Within 0.3 eV of their bottom, the conduction bands have minima at Γ (one valley).", "The undoped values hang on the gap, and the coefficient above all on the assumption that electrons and holes have the same relaxation time. At 600 and 900 K they hold only for a perfect crystal, since a real one's defects can outnumber so few carriers. At 600 K the coefficient can be tens of μV/K off, since the sums count no state over 18 kT from the Fermi level. At 300 K the gap is too wide for the sums to give them.", "A null Seebeck coefficient at one doping is where the Fermi level would lie over 0.5 eV beyond the gap, which wasn't calculated.", "The highest power factor is sought among the dopings of 10¹⁷ to 10²¹ per cm³ that give the coefficient the carriers' own sign, and leave the Fermi level within 0.5 eV of the gap. At 600 and 900 K its coefficient is under 100 μV/K in size, so the carriers' own conduction of heat would leave a poor thermoelectric.", "The remaining notes are on the crystal's structure and ground state.", "At its size, the gap in r²SCAN is typically 20 to 40% too narrow, by our tests, and can be under half the real one."]}, "run_times": {"this_property": ["r²SCAN+SOC single point with band energies, 5 runs (8 atoms, 224 k-points): from 12 s (bands at 28 k-points) to 16 s (bands at 21 k-points) on 16 vCPUs (Intel Xeon), summing to 75 s.", "Gaussian-process model of a hybrid's correction to the bands, 3 runs: 2 s each on 4 vCPUs (AMD EPYC), summing to 6 s.", "HSE06+SOC single point with band energies, 2 runs (8 atoms, 80 k-points, light settings): 68 s (bands at 23 k-points) and 81 s (bands at 18 k-points) on 16 vCPUs (Intel Xeon).", "BoltzTraP2, band interpolation and Boltzmann transport (8 atoms, 5 bands, 400 irreducible k-points): 10 s on 4 vCPUs (AMD EPYC).", "BoltzTraP2, band interpolation and search for valleys (8 atoms, 5 bands, 400 irreducible k-points): 8 s on 4 vCPUs (AMD EPYC).", "Together these used 61 vCPU-minutes."]}}